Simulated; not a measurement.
{"formula": "CaBi2S2F4", "space_group": "I4/mmm", "property": "electronic permittivity and Born charges", "method": {"name": "HSE06 perturbation theory, with the ions held, on the structure from r²SCAN", "program": "dft", "known_error": "In our tests of HSE06 on 19 crystals without moments, the electronic permittivity was typically 2% from the measured one, and at worst 35% too low."}, "notes": ["The indices and the reflectance, at normal incidence, hold well below the gap and above the vibrations, and the polarisability is by Clausius and Mossotti's relation. A single permittivity is a mean over directions, and the single index and the reflectance follow from the mean electronic permittivity. The principal indices are listed lowest first, and the birefringence is their spread.", "Tensors have x along a and y in the plane of a and b, and a Born tensor is that of the atom at its site's listed position, with a row for each direction of the field.", "The values leave out spin–orbit coupling.", "The remaining notes are on the crystal's structure and ground state.", "Without spin–orbit coupling, the gap in r²SCAN of a compound of Pb, Bi or Po can be far wider than the real one, as it is in PbTe and Bi₂Te₃.", "With spin–orbit coupling a gap in r²SCAN is usually too narrow, so it needn't be nearer the real one than the gap without."], "caution": "Some of these results are doubtful; see the notes after them.", "structure": {"cell": {"a": 3.906, "c": 19.394}, "sites": [["Ca", "2a", 0, 0, 0], ["Bi", "4e", 0, 0, 0.3451], ["S", "4e", 0, 0, 0.1995], ["F", "8g", 0, 0.5, 0.0689]], "relaxed_in": "r²SCAN", "starting_structure": "a calculated one, made by putting other elements into a structure from the Materials Project or the Crystallography Open Database and relaxing it with the learned potential PET-OMat"}, "values": {"electronic_permittivity": 7.4, "refractive_index": 2.72, "principal_refractive_indices": [2.022, 3.01, 3.01], "birefringence": 0.988, "reflectance_below_the_gap": 0.214, "electronic_polarisability_Å3_per_formula_unit": 24.1, "electronic_permittivity_tensor": [[9.06, 0, 0], [0, 9.06, 0], [0, 0, 4.09]], "born_charges_e": [{"site": "Ca", "mean": 3.02, "tensor": [[2.33, 0, 0], [0, 2.33, 0], [0, 0, 4.39]]}, {"site": "Bi", "mean": 5.65, "tensor": [[6.78, 0, 0], [0, 6.78, 0], [0, 0, 3.4]]}, {"site": "S", "mean": -3.53, "tensor": [[-4.73, 0, 0], [0, -4.73, 0], [0, 0, -1.12]]}, {"site": "F", "mean": -1.82, "tensor": [[-1.97, 0, 0], [0, -1.24, 0], [0, 0, -2.24]]}]}, "ground_state": {"method": "r²SCAN", "program": "dft", "energy_above_hull_meV_per_atom": 22, "magnetic_order": "none"}, "notes_on_the_results": {"notes": ["Those differ slightly, which adds to the error of any difference between the runs, and can by itself fail a check.", "The field's first k-mesh was too coarse, so HSE06's response is from a finer one.", "The structure's stability wasn't tested in HSE06. In r²SCAN a vibration at Γ is imaginary, at 77i cm⁻¹."]}, "run_times": {"this_property": ["HSE06 single point (9 atoms, 49 k-points): 10 s on 16 vCPUs (Intel Xeon).", "HSE06 DFPT permittivity and Born charges with their ground state (9 atoms, 49 k-points): 5.2 min on 16 vCPUs (Intel Xeon).", "r²SCAN DFPT permittivity and Born charges with their ground state (9 atoms, 49 k-points): 66 s on 4 vCPUs (Intel Xeon).", "r²SCAN DFPT permittivity and Born charges with their ground state (9 atoms, 100 k-points, 400-point k-mesh for the density and further k-points of its own for the field's response): 66 s on 4 vCPUs (AMD EPYC).", "HSE06 DFPT permittivity and Born charges with their ground state (9 atoms, 147 k-points, further k-points of its own for the field's response): 2.0 min on 32 vCPUs (Intel Xeon).", "Together these used 2.7 vCPU-hours."]}}